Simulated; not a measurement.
{"formula": "In2TeO6", "space_group": "P4_2/mnm", "property": "effective masses", "method": {"name": "r²SCAN without spin–orbit coupling or phonons, as the bare bands' conductivity masses, averaged over each edge's carriers at 300 K", "program": "The DFT code and BoltzTraP2 26.3.1"}, "notes": ["A carrier's mass is the harmonic mean over directions.", "The distance to the next band is the least at one k-point, among the states within 0.1 eV of the edge.", "The remaining notes are on the crystal's structure and ground state.", "The gap of an oxide of Zn, Cd, In or tetravalent Sn in r²SCAN is often half the real one."], "caution": "Some of these results are doubtful; see the notes after them.", "values": {"electron_mass_mₑ": 0.23, "electron_masses_by_direction_mₑ": {"in the ab plane": 0.25, "along c": 0.21}, "electron_density_of_states_mass_mₑ": 0.23, "effective_density_of_conduction_states_at_300_K_per_cm3": 2.8e+18, "conduction_bottom_at": "Γ", "distance_to_the_next_conduction_band_eV": 2.4, "hole_mass_mₑ": 2.1, "hole_masses_by_direction_mₑ": {"in the ab plane": 1.9, "along c": 2.4}, "hole_density_of_states_mass_mₑ": 1.9, "effective_density_of_valence_states_at_300_K_per_cm3": 6.7e+19, "valence_top_at": "Γ", "distance_to_the_next_valence_band_eV": 0.21}, "structure": {"cell": {"a": 4.806, "c": 9.63}, "sites": [["In", "4e", 0, 0, 0.3347], ["Te", "2a", 0, 0, 0], ["O", "4f", 0.2847, 0.2847, 0], ["O", "8j", 0.3136, 0.3136, 0.3483]], "relaxed_in": "r²SCAN", "starting_structure": "a calculated one from the Open Quantum Materials Database"}, "ground_state": {"method": "r²SCAN", "program": "dft", "energy_above_hull_meV_per_atom": 24, "magnetic_order": "none"}, "notes_on_the_results": {"notes": ["The gap of these bands, 1.36 eV, is well under HSE06's with spin–orbit coupling, 2.46, so a light band's mass is probably too light.", "The remaining notes are on the crystal's structure and ground state.", "The crystal lies 24 meV per atom above another structure of this formula, one from the Materials Project in space group P321."], "on_the_method": {"known_error": "These bands' gap is far from HSE06's, which our tests don't cover, and a light band's mass can then be off by a factor of two or more."}}, "run_times": {"this_property": ["r²SCAN single point with band energies, 2 runs (18 atoms, 75 k-points): 12 s (bands at 32 k-points) and 14 s (bands at 47 k-points) on 4 vCPUs (AMD EPYC).", "r²SCAN single point with band energies, 4 runs (18 atoms, 75 k-points): from 7 s (bands at 60 k-points) to 14 s (bands at 320 k-points) on 16 vCPUs, summing to 42 s.", "BoltzTraP2, band interpolation and Boltzmann transport (18 atoms, 5 bands, 204 irreducible k-points): 7 s on 4 vCPUs (AMD EPYC).", "Together these used 13 vCPU-minutes."]}}